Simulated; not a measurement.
{"material": "amorphous Si₀.₉Zn₀.₁O₁.₉ on InGaP₂", "family": "amorphous insulators on silicon, germanium and other cubic channels", "design": {"channel": "InGaP2", "host": "Si", "guest": "Zn", "share": 0.1, "nitrogen": 0}, "what": "one periodic stack of amorphous Si₀.₉Zn₀.₁O₁.₉ and InGaP₂(001), with two interfaces", "formula": "Ga24In24Zn5O109P40Si46", "method": "A stack is periodic, with two abrupt interfaces on InGaP₂(001), and has no native oxide, interlayer, hydrogen or fixed charge. Both of the channel's faces end in Ga and In. The insulator has just enough extra anions to take the electrons of the faces' cut bonds. The channel is an unstrained, ordered cell of eight atoms, and not a random alloy. The insulator was melted and quenched between the faces by the learned potential PET-MAD, with every mass set to 25 u, under restraints that keep the channel whole, its back bonds free of anions, the anions apart and the film unpolarised. Then r²SCAN relaxed it for up to about eight steps at one k-point, with the channel's inner planes held, and lined up the two sides by the potentials at their atoms. The insulator's edges are medians over 6 cells of the glass alone, which PET-MAD quenched and r²SCAN relaxed. They are from PBE0 with 1/ε∞ of exact exchange, in one snapshot of PET-MAD's zero-point and 300 K vibrations. The channel's edges are HSE06's at r²SCAN's lattice, with the valence edge raised as spin–orbit coupling raises r²SCAN's. The code is our DFT code, but for the channel's lattice and spin–orbit shift and the glass's ε∞, which are VASP's.", "check_against_measurements": {"summary": "This method failed its check, against internal photoemission from one group on 12 channels and photoemission from seven groups on silicon. Between channels, a change in the insulator's conduction edge over the channel's valence edge was 0.68 eV off (root mean square), where 0.5 was allowed and predicting no change gives 0.70. A change of insulator was 0.69 eV off for electrons, against 0.64, and 0.87 for holes, against 0.92. Without silica, both were about twice as far off as predicting no change. Against internal photoemission, the conduction edges of insulators other than silica lay 0.5 eV too low on silicon, on average, and 0.5 eV too high on germanium. Barriers for holes were 0.7 eV too high on average, and Al₂O₃'s and HfO₂'s on silicon 0.9 to 2.3 eV too high. Nine of the alloy channels weren't compared, SiGe among them. The channel's gap, which the barrier for electrons subtracts, is unchecked, as are the density, the permittivity and the bonds.", "properties": {}}, "caveats": ["The potential feels no long-range field, and it sets where the ions near the interface end up, and so the interface's dipole. Melting eight pairs again in r²SCAN moved their mean barriers by up to 0.7 eV, and the standard errors leave that out.", "A stack has a gap if r²SCAN gives it over 0.3 eV at its one k-point. The others are averaged in, and the mean is unsound if they are the majority.", "By our own rule, a cell is partly crystallised if its cations' strongest Bragg peak is over half a perfect crystal's. Glassy ones have 0.15 to 0.4 of it, and some lie between.", "The hybrid's gaps of these glasses can miss those of real films by about 2 eV either way. Silica's is 9.9 eV against a measured 8.9 (Afanas'ev and Stesmans, 2000)."], "this_stack": {"electron_barrier_ev": 3.112, "hole_barrier_ev": 4.049, "r2scan_gap_at_one_k_point_ev": 1.916}, "mean_of_all_stacks": {"electron_barrier_ev": 3.067, "hole_barrier_ev": 4.094, "percent_with_a_gap": 100.0}, "partly_crystallised": false, "strongest_bragg_peak_of_the_cations": 0.241, "mean_atom_of_the_channel_faces": {"bonds_to_insulator_anions": 2.25, "bonds_to_insulator_cations": 0.188, "bonds_along_the_face": 0.0, "share_with_under_four_bonds": 0.0}, "largest_force_left_ev_angstrom": 0.081, "quench_ps": 13.8, "structure_from_learned_potential": {"lattice_angstrom": [[11.355, 0.0, 0.0], [0.0, 11.355, 0.0], [0.0, 0.0, 33.098]], "sites_fractional": [["Ga", 0.9883, 0.0012, 0.4218], ["In", 0.2647, 0.277, 0.4257], ["Ga", 0.9789, 0.4998, 0.4212], ["In", 0.265, 0.7629, 0.4262], ["Ga", 0.4533, 0.9998, 0.4442], ["In", 0.7619, 0.2671, 0.4303], ["Ga", 0.4908, 0.5267, 0.421], ["In", 0.7234, 0.7586, 0.4333], ["P", 0.1066, 0.3755, 0.3843], ["P", 0.3886, 0.1302, 0.3895], ["P", 0.1111, 0.871, 0.3853], ["P", 0.3823, 0.6385, 0.3773], ["P", 0.6155, 0.3809, 0.3881], ["P", 0.8771, 0.1335, 0.3831], ["P", 0.5967, 0.8899, 0.3917], ["P", 0.8681, 0.639, 0.3867], ["Ga", 0.9992, 0.2481, 0.3414], ["In", 0.2517, 0.0022, 0.3454], ["Ga", 0.9975, 0.7509, 0.3429], ["In", 0.2465, 0.4989, 0.3417], ["Ga", 0.503, 0.2509, 0.3446], ["In", 0.7428, 0.9967, 0.3446], ["Ga", 0.5071, 0.7593, 0.3417], ["In", 0.7483, 0.5005, 0.3427], ["P", 0.1144, 0.125, 0.3002], ["P", 0.3856, 0.375, 0.3002], ["P", 0.1144, 0.625, 0.3002], ["P", 0.3856, 0.875, 0.3002], ["P", 0.6144, 0.125, 0.3002], ["P", 0.8856, 0.375, 0.3002], ["P", 0.6144, 0.625, 0.3002], ["P", 0.8856, 0.875, 0.3002], ["Ga", 0.0, 0.0, 0.2573], ["In", 0.25, 0.25, 0.2573], ["Ga", 0.0, 0.5, 0.2573], ["In", 0.25, 0.75, 0.2573], ["Ga", 0.5, 0.0, 0.2573], ["In", 0.75, 0.25, 0.2573], ["Ga", 0.5, 0.5, 0.2573], ["In", 0.75, 0.75, 0.2573], ["P", 0.1144, 0.375, 0.2144], ["P", 0.3856, 0.125, 0.2144], ["P", 0.1144, 0.875, 0.2144], ["P", 0.3856, 0.625, 0.2144], ["P", 0.6144, 0.375, 0.2144], ["P", 0.8856, 0.125, 0.2144], ["P", 0.6144, 0.875, 0.2144], ["P", 0.8856, 0.625, 0.2144], ["Ga", 0.0, 0.25, 0.1715], ["In", 0.25, 0.0, 0.1715], ["Ga", 0.0, 0.75, 0.1715], ["In", 0.25, 0.5, 0.1715], ["Ga", 0.5, 0.25, 0.1715], ["In", 0.75, 0.0, 0.1715], ["Ga", 0.5, 0.75, 0.1715], ["In", 0.75, 0.5, 0.1715], ["P", 0.1144, 0.125, 0.1286], ["P", 0.3856, 0.375, 0.1286], ["P", 0.1144, 0.625, 0.1286], ["P", 0.3856, 0.875, 0.1286], ["P", 0.6144, 0.125, 0.1286], ["P", 0.8856, 0.375, 0.1286], ["P", 0.6144, 0.625, 0.1286], ["P", 0.8856, 0.875, 0.1286], ["Ga", 0.0005, 0.0008, 0.0875], ["In", 0.2552, 0.2457, 0.0837], ["Ga", 0.006, 0.4917, 0.0884], ["In", 0.2521, 0.7476, 0.0869], ["Ga", 0.5094, 0.9955, 0.084], ["In", 0.7504, 0.2476, 0.0825], ["Ga", 0.501, 0.4992, 0.0859], ["In", 0.7484, 0.7523, 0.0862], ["P", 0.1207, 0.3799, 0.0441], ["P", 0.3931, 0.1144, 0.041], ["P", 0.1123, 0.8754, 0.0463], ["P", 0.3817, 0.6184, 0.0447], ["P", 0.6149, 0.3804, 0.0387], ["P", 0.8968, 0.1176, 0.0386], ["P", 0.6344, 0.8813, 0.0377], ["P", 0.8857, 0.6139, 0.051], ["Ga", 0.0232, 0.2474, 0.9997], ["In", 0.2445, 0.9898, 0.9996], ["Ga", 0.0169, 0.7185, 0.0114], ["In", 0.2463, 0.5068, 0.9942], ["Ga", 0.49, 0.2575, 0.9989], ["In", 0.8284, 0.9564, 0.9895], ["Ga", 0.4931, 0.7547, 0.0082], ["In", 0.7635, 0.5051, 0.0004], ["Si", 0.4209, 0.3903, 0.4948], ["O", 0.7489, 0.3323, 0.6765], ["O", 0.0994, 0.4165, 0.7447], ["O", 0.1613, 0.3898, 0.9464], ["O", 0.6885, 0.9572, 0.723], ["Si", 0.9737, 0.0603, 0.557], ["O", 0.411, 0.5031, 0.6547], ["O", 0.1521, 0.8672, 0.9522], ["O", 0.9468, 0.9416, 0.5313], ["O", 0.2567, 0.1253, 0.7064], ["O", 0.758, 0.1655, 0.4803], ["O", 0.3144, 0.4553, 0.5185], ["O", 0.2774, 0.3851, 0.7905], ["O", 0.7222, 0.4629, 0.7447], ["O", 0.7284, 0.068, 0.9347], ["O", 0.9615, 0.511, 0.5224], ["O", 0.1188, 0.6354, 0.9812], ["O", 0.7633, 0.6023, 0.9492], ["Zn", 0.1507, 0.4658, 0.8912], ["O", 0.3661, 0.1033, 0.6375], ["O", 0.541, 0.4625, 0.5056], ["O", 0.7276, 0.7335, 0.64], ["O", 0.4898, 0.0362, 0.8366], ["Si", 0.245, 0.2772, 0.9549], ["O", 0.8387, 0.7565, 0.5728], ["O", 0.9492, 0.3958, 0.8911], ["Si", 0.0074, 0.7248, 0.8677], ["O", 0.3869, 0.8642, 0.9813], ["O", 0.1866, 0.2064, 0.5994], ["Zn", 0.8025, 0.2931, 0.7723], ["O", 0.7335, 0.8358, 0.9359], ["Si", 0.2527, 0.0894, 0.8961], ["O", 0.3413, 0.0878, 0.7765], ["O", 0.6575, 0.6441, 0.5347], ["Si", 0.3264, 0.1889, 0.6001], ["O", 0.4326, 0.6976, 0.6945], ["Si", 0.9059, 0.3933, 0.5021], ["Si", 0.9601, 0.008, 0.6478], ["O", 0.8912, 0.8973, 0.451], ["O", 0.3712, 0.3226, 0.6125], ["O", 0.5548, 0.2151, 0.9505], ["O", 0.2656, 0.5777, 0.7289], ["O", 0.8288, 0.6534, 0.7676], ["Si", 0.6065, 0.0068, 0.6864], ["Si", 0.6636, 0.1979, 0.9211], ["Si", 0.6737, 0.9454, 0.9142], ["O", 0.6906, 0.0668, 0.7983], ["O", 0.3051, 0.624, 0.4624], ["Si", 0.4483, 0.6415, 0.9252], ["Si", 0.2994, 0.5974, 0.5096], ["O", 0.0019, 0.798, 0.7425], ["O", 0.0618, 0.8537, 0.8789], ["O", 0.1172, 0.0577, 0.9057], ["O", 0.7562, 0.305, 0.9244], ["O", 0.8526, 0.1363, 0.5553], ["O", 0.6265, 0.8393, 0.5767], ["O", 0.5789, 0.9085, 0.6524], ["O", 0.6787, 0.5611, 0.8229], ["O", 0.9783, 0.7303, 0.82], ["O", 0.8213, 0.879, 0.7837], ["Si", 0.7167, 0.7669, 0.548], ["Si", 0.1007, 0.8808, 0.7204], ["O", 0.3237, 0.5841, 0.9394], ["O", 0.5106, 0.0404, 0.4937], ["Si", 0.217, 0.0989, 0.7524], ["O", 0.2155, 0.7998, 0.7092], ["O", 0.1055, 0.6322, 0.8842], ["O", 0.2889, 0.2151, 0.9138], ["O", 0.4955, 0.7003, 0.8282], ["O", 0.0031, 0.2936, 0.495], ["Si", 0.9095, 0.7667, 0.7785], ["Si", 0.3621, 0.3843, 0.8304], ["O", 0.4536, 0.2569, 0.5], ["Si", 0.9691, 0.5491, 0.655], ["O", 0.2687, 0.0795, 0.8488], ["O", 0.8494, 0.5351, 0.6814], ["O", 0.1699, 0.6332, 0.5276], ["O", 0.013, 0.0347, 0.6031], ["O", 0.3256, 0.994, 0.9219], ["O", 0.9936, 0.4411, 0.6253], ["O", 0.5167, 0.69, 0.6252], ["O", 0.6388, 0.1751, 0.8731], ["O", 0.9007, 0.1316, 0.6633], ["O", 0.4814, 0.0525, 0.7042], ["O", 0.5781, 0.6346, 0.4584], ["Zn", 0.1901, 0.6998, 0.9325], ["O", 0.0838, 0.1191, 0.5345], ["Si", 0.5454, 0.5731, 0.8424], ["Si", 0.9399, 0.3269, 0.8455], ["Si", 0.8925, 0.3431, 0.9335], ["O", 0.9037, 0.7797, 0.9754], ["O", 0.9576, 0.6778, 0.6332], ["Si", 0.7085, 0.5806, 0.7748], ["O", 0.5269, 0.5735, 0.8912], ["O", 0.3799, 0.7615, 0.7645], ["O", 0.0512, 0.9516, 0.6809], ["O", 0.595, 0.655, 0.7581], ["O", 0.1741, 0.1745, 0.9817], ["O", 0.417, 0.2506, 0.8305], ["Si", 0.7551, 0.2039, 0.5272], ["Si", 0.4968, 0.1452, 0.5262], ["O", 0.6898, 0.9524, 0.8663], ["O", 0.0764, 0.5688, 0.6863], ["O", 0.7954, 0.3443, 0.528], ["O", 0.0747, 0.5724, 0.457], ["Si", 0.4133, 0.8888, 0.9334], ["O", 0.3981, 0.4072, 0.4457], ["Si", 0.1444, 0.3419, 0.7836], ["O", 0.9036, 0.4117, 0.9756], ["O", 0.6757, 0.1177, 0.6676], ["Si", 0.1693, 0.4885, 0.7096], ["O", 0.2241, 0.2404, 0.4835], ["O", 0.0684, 0.0958, 0.4553], ["Si", 0.7853, 0.1938, 0.6858], ["O", 0.4223, 0.2773, 0.6876], ["O", 0.5399, 0.9469, 0.9276], ["Si", 0.3605, 0.3736, 0.658], ["O", 0.4252, 0.6553, 0.526], ["O", 0.8397, 0.3766, 0.8164], ["Zn", 0.9396, 0.1134, 0.9014], ["Si", 0.3815, 0.1169, 0.8217], ["Si", 0.0662, 0.9283, 0.9201], ["O", 0.1411, 0.9791, 0.7534], ["O", 0.9238, 0.189, 0.8535], ["Si", 0.8246, 0.7216, 0.938], ["Si", 0.5116, 0.7487, 0.7827], ["Si", 0.6995, 0.9439, 0.7713], ["O", 0.9622, 0.2229, 0.9465], ["O", 0.7576, 0.8231, 0.504], ["O", 0.0689, 0.3624, 0.8251], ["O", 0.9375, 0.9725, 0.9348], ["O", 0.9745, 0.7344, 0.5007], ["O", 0.6182, 0.5388, 0.6794], ["O", 0.8052, 0.1847, 0.7333], ["Si", 0.319, 0.71, 0.7237], ["O", 0.2257, 0.3946, 0.6762], ["O", 0.3539, 0.3342, 0.9809], ["Si", 0.0971, 0.1852, 0.4917], ["O", 0.6251, 0.1787, 0.546], ["O", 0.3972, 0.7705, 0.9071], ["O", 0.1386, 0.2033, 0.7718], ["Si", 0.3834, 0.1379, 0.6844], ["O", 0.8694, 0.9009, 0.6383], ["Si", 0.0466, 0.6121, 0.5027], ["Si", 0.628, 0.0632, 0.8423], ["Si", 0.9013, 0.8543, 0.4975], ["O", 0.5331, 0.6724, 0.9628], ["Zn", 0.0998, 0.3276, 0.6167], ["Si", 0.5482, 0.6047, 0.507], ["Si", 0.6085, 0.7981, 0.6239], ["Si", 0.8549, 0.7677, 0.622], ["O", 0.2947, 0.4244, 0.8693], ["O", 0.8625, 0.4209, 0.4545], ["O", 0.3421, 0.8968, 0.4545], ["O", 0.5839, 0.8702, 0.7847], ["O", 0.397, 0.1348, 0.5616], ["O", 0.8883, 0.712, 0.8947], ["Si", 0.4999, 0.6069, 0.6647], ["O", 0.4757, 0.4665, 0.8214], ["Si", 0.7328, 0.4652, 0.694]]}, "structure_after_r2scan": {"lattice_angstrom": [[11.355, 0.0, 0.0], [0.0, 11.355, 0.0], [0.0, 0.0, 33.098]], "sites_fractional": [["Ga", 0.9963, 0.0187, 0.4236], ["In", 0.2568, 0.2645, 0.4266], ["Ga", 0.9884, 0.5046, 0.422], ["In", 0.2651, 0.764, 0.428], ["Ga", 0.463, 0.9951, 0.4429], ["In", 0.7692, 0.2713, 0.4313], ["Ga", 0.4861, 0.5252, 0.4211], ["In", 0.7212, 0.7481, 0.4344], ["P", 0.1095, 0.3766, 0.3846], ["P", 0.3914, 0.1299, 0.3895], ["P", 0.1113, 0.8765, 0.3876], ["P", 0.3809, 0.6418, 0.3777], ["P", 0.6169, 0.3821, 0.3895], ["P", 0.877, 0.1368, 0.3825], ["P", 0.6015, 0.8863, 0.3925], ["P", 0.8713, 0.6403, 0.3876], ["Ga", 0.0001, 0.2504, 0.3413], ["In", 0.2533, 0.0024, 0.3459], ["Ga", 0.9999, 0.7551, 0.3437], ["In", 0.2481, 0.4997, 0.342], ["Ga", 0.5033, 0.2522, 0.345], ["In", 0.7439, 0.997, 0.3449], ["Ga", 0.5077, 0.7594, 0.3418], ["In", 0.7497, 0.5014, 0.3434], ["P", 0.1144, 0.125, 0.3002], ["P", 0.3856, 0.375, 0.3002], ["P", 0.1144, 0.625, 0.3002], ["P", 0.3856, 0.875, 0.3002], ["P", 0.6144, 0.125, 0.3002], ["P", 0.8856, 0.375, 0.3002], ["P", 0.6144, 0.625, 0.3002], ["P", 0.8856, 0.875, 0.3002], ["Ga", 0.0, 0.0, 0.2573], ["In", 0.25, 0.25, 0.2573], ["Ga", 0.0, 0.5, 0.2573], ["In", 0.25, 0.75, 0.2573], ["Ga", 0.5, 0.0, 0.2573], ["In", 0.75, 0.25, 0.2573], ["Ga", 0.5, 0.5, 0.2573], ["In", 0.75, 0.75, 0.2573], ["P", 0.1144, 0.375, 0.2144], ["P", 0.3856, 0.125, 0.2144], ["P", 0.1144, 0.875, 0.2144], ["P", 0.3856, 0.625, 0.2144], ["P", 0.6144, 0.375, 0.2144], ["P", 0.8856, 0.125, 0.2144], ["P", 0.6144, 0.875, 0.2144], ["P", 0.8856, 0.625, 0.2144], ["Ga", 0.0, 0.25, 0.1715], ["In", 0.25, 0.0, 0.1715], ["Ga", 0.0, 0.75, 0.1715], ["In", 0.25, 0.5, 0.1715], ["Ga", 0.5, 0.25, 0.1715], ["In", 0.75, 0.0, 0.1715], ["Ga", 0.5, 0.75, 0.1715], ["In", 0.75, 0.5, 0.1715], ["P", 0.1144, 0.125, 0.1286], ["P", 0.3856, 0.375, 0.1286], ["P", 0.1144, 0.625, 0.1286], ["P", 0.3856, 0.875, 0.1286], ["P", 0.6144, 0.125, 0.1286], ["P", 0.8856, 0.375, 0.1286], ["P", 0.6144, 0.625, 0.1286], ["P", 0.8856, 0.875, 0.1286], ["Ga", 0.0, 0.0012, 0.0879], ["In", 0.2547, 0.247, 0.0833], ["Ga", 0.0054, 0.492, 0.0883], ["In", 0.2507, 0.7485, 0.0868], ["Ga", 0.5086, 0.9976, 0.0833], ["In", 0.7497, 0.2494, 0.0826], ["Ga", 0.5006, 0.4994, 0.0855], ["In", 0.7476, 0.7523, 0.0864], ["P", 0.1195, 0.3822, 0.0428], ["P", 0.3937, 0.1174, 0.0393], ["P", 0.1099, 0.8762, 0.0459], ["P", 0.3798, 0.6185, 0.0442], ["P", 0.6148, 0.3812, 0.0376], ["P", 0.8947, 0.1182, 0.0402], ["P", 0.6338, 0.8793, 0.0365], ["P", 0.8836, 0.6129, 0.0509], ["Ga", 0.027, 0.2389, 0.0017], ["In", 0.2447, 0.9892, 0.9997], ["Ga", 0.0146, 0.7173, 0.0117], ["In", 0.2471, 0.5096, 0.9922], ["Ga", 0.4899, 0.2616, 0.9962], ["In", 0.8253, 0.9532, 0.9927], ["Ga", 0.4889, 0.7555, 0.0068], ["In", 0.7564, 0.5137, 0.9988], ["Si", 0.4207, 0.3835, 0.4918], ["O", 0.7498, 0.3362, 0.6745], ["O", 0.0959, 0.4071, 0.7372], ["O", 0.1584, 0.3937, 0.9457], ["O", 0.6803, 0.963, 0.7193], ["Si", 0.9722, 0.0647, 0.5585], ["O", 0.4196, 0.5009, 0.6515], ["O", 0.1584, 0.8732, 0.9504], ["O", 0.9176, 0.9446, 0.5394], ["O", 0.2501, 0.1189, 0.703], ["O", 0.7793, 0.1732, 0.4821], ["O", 0.3201, 0.4501, 0.5183], ["O", 0.2655, 0.3764, 0.7858], ["O", 0.7215, 0.4655, 0.7429], ["O", 0.7306, 0.0861, 0.9301], ["O", 0.9603, 0.53, 0.5214], ["O", 0.1223, 0.6408, 0.9823], ["O", 0.729, 0.6409, 0.9573], ["Zn", 0.1362, 0.4749, 0.8918], ["O", 0.3432, 0.1098, 0.632], ["O", 0.542, 0.4572, 0.5016], ["O", 0.7322, 0.7397, 0.6389], ["O", 0.4847, 0.0463, 0.8345], ["Si", 0.2411, 0.2805, 0.9534], ["O", 0.8434, 0.7412, 0.5713], ["O", 0.9582, 0.3983, 0.8867], ["Si", 0.988, 0.7292, 0.87], ["O", 0.3867, 0.8698, 0.9799], ["O", 0.1902, 0.2283, 0.584], ["Zn", 0.7888, 0.2913, 0.772], ["O", 0.756, 0.8606, 0.932], ["Si", 0.2506, 0.0921, 0.8942], ["O", 0.3386, 0.0963, 0.774], ["O", 0.6642, 0.6321, 0.5331], ["Si", 0.326, 0.1969, 0.5929], ["O", 0.4283, 0.6967, 0.6914], ["Si", 0.9145, 0.4035, 0.5045], ["Si", 0.9617, 0.0106, 0.6469], ["O", 0.9078, 0.9218, 0.4564], ["O", 0.3772, 0.3251, 0.6081], ["O", 0.5572, 0.2317, 0.9467], ["O", 0.267, 0.5698, 0.7261], ["O", 0.825, 0.6527, 0.7694], ["Si", 0.6018, 0.0114, 0.6817], ["Si", 0.6646, 0.214, 0.9166], ["Si", 0.6765, 0.9607, 0.9125], ["O", 0.6835, 0.0718, 0.7951], ["O", 0.3146, 0.6252, 0.4639], ["Si", 0.438, 0.6448, 0.9224], ["Si", 0.3065, 0.5926, 0.5107], ["O", 0.9972, 0.7976, 0.7436], ["O", 0.0163, 0.8611, 0.8863], ["O", 0.1159, 0.0575, 0.9035], ["O", 0.7589, 0.32, 0.919], ["O", 0.8629, 0.1567, 0.5589], ["O", 0.6347, 0.8328, 0.5727], ["O", 0.5825, 0.9145, 0.6465], ["O", 0.665, 0.5529, 0.8203], ["O", 0.9639, 0.744, 0.8221], ["O", 0.8093, 0.8812, 0.7802], ["Si", 0.7245, 0.7547, 0.5455], ["Si", 0.0973, 0.8751, 0.72], ["O", 0.3113, 0.5877, 0.9343], ["O", 0.5248, 0.0364, 0.4923], ["Si", 0.2148, 0.0945, 0.7494], ["O", 0.2082, 0.7906, 0.7073], ["O", 0.0966, 0.6451, 0.8838], ["O", 0.2837, 0.2184, 0.9122], ["O", 0.4966, 0.7083, 0.8264], ["O", 0.0196, 0.3088, 0.5064], ["Si", 0.9007, 0.7707, 0.7788], ["Si", 0.3441, 0.3883, 0.8268], ["O", 0.4645, 0.2519, 0.4948], ["Si", 0.9715, 0.5526, 0.6524], ["O", 0.2632, 0.0866, 0.8464], ["O", 0.8532, 0.5364, 0.6794], ["O", 0.1783, 0.6298, 0.5288], ["O", 0.0233, 0.0482, 0.6041], ["O", 0.3333, 0.0005, 0.9181], ["O", 0.9942, 0.4481, 0.6209], ["O", 0.5213, 0.6922, 0.6232], ["O", 0.636, 0.1877, 0.8688], ["O", 0.8964, 0.1296, 0.6633], ["O", 0.4715, 0.0492, 0.6966], ["O", 0.5776, 0.6352, 0.4582], ["Zn", 0.1817, 0.7062, 0.9322], ["O", 0.0774, 0.0979, 0.528], ["Si", 0.5331, 0.5758, 0.8398], ["Si", 0.9341, 0.3199, 0.8433], ["Si", 0.8921, 0.3658, 0.9303], ["O", 0.9123, 0.7824, 0.9729], ["O", 0.9625, 0.6842, 0.6332], ["Si", 0.7028, 0.581, 0.7736], ["O", 0.5163, 0.5751, 0.8886], ["O", 0.3747, 0.7556, 0.7622], ["O", 0.0453, 0.948, 0.681], ["O", 0.5936, 0.66, 0.7562], ["O", 0.1719, 0.1753, 0.98], ["O", 0.4101, 0.2598, 0.8289], ["Si", 0.7651, 0.215, 0.5284], ["Si", 0.5081, 0.1447, 0.5232], ["O", 0.6812, 0.962, 0.8642], ["O", 0.0803, 0.5696, 0.6829], ["O", 0.7994, 0.3571, 0.5287], ["O", 0.0787, 0.5895, 0.4568], ["Si", 0.4166, 0.8945, 0.9322], ["O", 0.3913, 0.4039, 0.4437], ["Si", 0.1331, 0.3337, 0.7773], ["O", 0.8956, 0.4666, 0.9628], ["O", 0.6699, 0.1255, 0.6649], ["Si", 0.1706, 0.4842, 0.705], ["O", 0.2341, 0.2433, 0.4873], ["O", 0.0721, 0.1392, 0.4496], ["Si", 0.7816, 0.1968, 0.6839], ["O", 0.4168, 0.2736, 0.6834], ["O", 0.5476, 0.9473, 0.9304], ["Si", 0.3633, 0.374, 0.6535], ["O", 0.432, 0.6481, 0.528], ["O", 0.8205, 0.3629, 0.8189], ["Zn", 0.936, 0.129, 0.9084], ["Si", 0.3757, 0.1258, 0.8196], ["Si", 0.0598, 0.9381, 0.924], ["O", 0.147, 0.9702, 0.7523], ["O", 0.9257, 0.1852, 0.857], ["Si", 0.819, 0.7296, 0.9388], ["Si", 0.5072, 0.7523, 0.7802], ["Si", 0.6895, 0.9494, 0.7678], ["O", 0.9533, 0.2494, 0.9508], ["O", 0.7697, 0.8069, 0.501], ["O", 0.0494, 0.3547, 0.8159], ["O", 0.9527, 0.0018, 0.9478], ["O", 0.0005, 0.7568, 0.5041], ["O", 0.6223, 0.5455, 0.678], ["O", 0.7975, 0.1882, 0.7317], ["Si", 0.3153, 0.7043, 0.7213], ["O", 0.2277, 0.3968, 0.6699], ["O", 0.3511, 0.3359, 0.9794], ["Si", 0.1025, 0.1963, 0.4939], ["O", 0.6332, 0.184, 0.5444], ["O", 0.3996, 0.778, 0.9051], ["O", 0.1277, 0.1948, 0.7665], ["Si", 0.3722, 0.1365, 0.6788], ["O", 0.8745, 0.906, 0.6318], ["Si", 0.0547, 0.6253, 0.5032], ["Si", 0.6229, 0.0727, 0.8396], ["Si", 0.9085, 0.8635, 0.5001], ["O", 0.5136, 0.666, 0.9623], ["Zn", 0.1022, 0.3424, 0.6061], ["Si", 0.5512, 0.5982, 0.5064], ["Si", 0.6137, 0.7995, 0.6206], ["Si", 0.859, 0.7695, 0.6196], ["O", 0.2671, 0.4233, 0.864], ["O", 0.8803, 0.4175, 0.4556], ["O", 0.3395, 0.9059, 0.4529], ["O", 0.5715, 0.8784, 0.7803], ["O", 0.4062, 0.1369, 0.5579], ["O", 0.8714, 0.6891, 0.8954], ["Si", 0.5023, 0.6089, 0.6624], ["O", 0.4502, 0.4804, 0.8181], ["Si", 0.7352, 0.4689, 0.6922]]}, "definitions": "The barrier for holes is the channel's valence edge less the insulator's, and that for electrons is the insulator's conduction edge less the channel's. By our own rule, the glass's valence edge passes over one filled level for every 20 anions, which in oxides usually puts it 0.2 to 0.7 eV under the highest, and with nitrogen can put it further. Its conduction edge passes over up to as many empty levels that are spread over fewer than ten atoms.", "run_times": ["r²SCAN and HSE06 on the channel's crystal in our DFT code (8 atoms): 85 s on 16 vCPUs (Intel Xeon).", "melt, quench and vibrations of the glass with PET-MAD, 6 runs (116 atoms): 1,247 to 2,965 s each on 4 vCPUs (AMD EPYC, Intel Xeon).", "r²SCAN relaxation of the glass in our DFT code, 6 runs (116 atoms): 167 to 259 s each on 16 vCPUs (AMD EPYC, Intel Xeon).", "levels of the glass in our DFT code, once with HSE06 and twice with dielectric-dependent PBE0, 6 runs (116 atoms): 216 to 389 s each on 16 vCPUs (AMD EPYC, Intel Xeon).", "melt and quench of the insulator on the channel with PET-MAD, 10 runs (248 atoms): 866 to 2,378 s each on 16 vCPUs (AMD EPYC, Intel Xeon).", "r²SCAN relaxation of the stack in our DFT code, 10 runs (248 atoms): 156 to 440 s each on 16 vCPUs (AMD EPYC, Intel Xeon)."]}